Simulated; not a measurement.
{"formula": "SrTe", "space_group": "Fm-3m", "property": "relaxed structure and ground state", "method": {"name": "LAK", "program": "VASP 6.6.1", "in_general": "The crystal is relaxed with density functional theory in VASP, a plane-wave PAW code, using LAK, a meta-GGA functional, with spin. DFT starts from a learned potential's guess (PET-MAD or PET-OMat) where that lies near the starting structure, and from the starting structure too where the guess goes far. A few collinear magnetic orders are tried wherever a moment survives, and the relaxation keeps the starting symmetry unless such an order lowers it. All this is at 0 K, for perfectly ordered crystals, without zero-point energy, spin–orbit coupling, a Hubbard U or long-range dispersion forces. VASP gives the energies, forces and stresses, and our own optimiser moves the atoms and the cell, with the stress corrected for the finite cutoff.", "caveats": ["Spin–orbit coupling, which is left out, may narrow this gap. In our tests on 257 tellurides, pooled over methods from PBE and r²SCAN to hybrids and G₀W₀, it took 0.2 eV off the gap in the median, and up to 0.6."]}, "values": {"volume_Å3_per_atom": 39.0, "density_g_per_cm3": 4.58, "formation_energy_eV_per_atom": -1.896, "band_gap_eV": 2.35, "least_direct_gap_eV": 3.05, "magnetic_order": "none"}, "structure": {"cell": {"a": 6.783}, "sites": [["Sr", "4a", 0, 0, 0], ["Te", "4b", 0.5, 0.5, 0.5]], "relaxed_in": "LAK", "starting_structure": "a calculated one from the Materials Project", "before_relaxation": {"space_group": "Fm-3m", "cell": {"a": 6.712}, "sites": [["Sr", "4a", 0, 0, 0], ["Te", "4b", 0.5, 0.5, 0.5]]}}, "notes_on_the_results": {"notes": ["Relaxed SrTe: space group Fm-3m, 2 atoms in the primitive cell, 39.00 Å³ per atom, 4.58 g/cm³", "Neighbours: Sr has 6 Te at 3.39 Å [SrTe₆ octahedron]. Te has 6 Sr at 3.39 Å.", "Formation energy: −1.896 eV per atom, from fcc Sr (space group Fm-3m) and trigonal Te (space group P3_121).", "Magnetism: no moments survive from a start with parallel spins.", "Band gap (LAK): 2.35 eV, indirect, from Γ to X. The least direct gap is 3.05 eV, at X. Spin–orbit coupling, which is left out, may narrow this gap. In our tests on 257 tellurides, pooled over methods from PBE and r²SCAN to hybrids and G₀W₀, it took 0.2 eV off the gap in the median, and up to 0.6."]}, "run_times": {"this_calculation": ["VASP, LAK single point (2 atoms, 4×4×4 k-mesh, spin-polarised, light settings): 18 s on 4 vCPUs (AMD EPYC).", "The learned potential PET-OMat, finite-difference Hessian to precondition DFT's relaxation, 2 runs (2 atoms): 7 to 10 s each on 4 vCPUs (AMD EPYC).", "VASP, LAK relaxation, 2 runs (2 atoms): 51 s (7×7×7 k-mesh, 3 steps) and 52 s (4×4×4 k-mesh, 4 steps) on 4 vCPUs (AMD EPYC).", "VASP, LAK single point with band energies (2 atoms, 5×5×5 k-mesh, bands at 66 k-points): 59 s on 4 vCPUs (AMD EPYC).", "Together these used 13 vCPU-minutes."]}}